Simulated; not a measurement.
{"formula": "Ba2HgCrO6", "space_group": "P-1", "property": "electric field gradients and quadrupole couplings", "method": {"name": "r²SCAN", "program": "dft", "known_error": "These runs use's own PAW data, which differ from the ground state's."}, "notes": ["The gradients are for atoms at rest. Vzz is the tensor's principal value of largest size. A coupling is the size of eQVzz/h, for the isotope's tabulated quadrupole moment Q (Stone, IAEA, INDC(NDS)-0833, 2021). A site's number counts its element's sites in the structure's order.", "Spin–orbit coupling is left out, which can move the gradients at and beside Hg. In our tests it moved some heavy elements' by next to nothing, and Bi's in Bi₂Se₃ by over half.", "We haven't compared a gradient at Hg with measurement, so the known error doesn't cover it.", "The remaining notes are on the crystal's structure and ground state.", "The gap in r²SCAN is typically 20 to 30% too narrow, by our tests."], "caution": "Some of these results are doubtful; see the notes after them.", "values": {"sites": {"Ba1": {"Vzz_1e21_V_per_m2": 13.0, "asymmetry": 0.84, "isotope": "137Ba", "quadrupole_coupling_size_MHz": 74.1, "highest_NQR_line_MHz": 41.2}, "Ba2": {"Vzz_1e21_V_per_m2": 9.22, "asymmetry": 0.88, "isotope": "137Ba", "quadrupole_coupling_size_MHz": 52.6, "highest_NQR_line_MHz": 29.5}, "Hg": {"Vzz_1e21_V_per_m2": -78.2, "asymmetry": 0.08, "Vzz_axis": "towards a neighbouring O", "isotope": "201Hg", "quadrupole_coupling_size_MHz": 732, "highest_NQR_line_MHz": 366}, "Cr": {"Vzz_1e21_V_per_m2": -1.7, "asymmetry": 0.57, "isotope": "53Cr", "quadrupole_coupling_size_MHz": 6.16, "highest_NQR_line_MHz": 3.25}, "O1": {"Vzz_1e21_V_per_m2": 13.1, "asymmetry": 0.02, "isotope": "17O", "quadrupole_coupling_size_MHz": 8.1, "highest_NQR_line_MHz": 2.43}, "O2": {"Vzz_1e21_V_per_m2": 3.45, "asymmetry": 0.28, "isotope": "17O", "quadrupole_coupling_size_MHz": 2.14, "highest_NQR_line_MHz": 0.631}, "O3": {"Vzz_1e21_V_per_m2": 2.77, "asymmetry": 0.31, "isotope": "17O", "quadrupole_coupling_size_MHz": 1.71, "highest_NQR_line_MHz": 0.505}, "O4": {"Vzz_1e21_V_per_m2": 2.99, "asymmetry": 0.21, "isotope": "17O", "quadrupole_coupling_size_MHz": 1.85, "highest_NQR_line_MHz": 0.551}, "O5": {"Vzz_1e21_V_per_m2": 2.89, "asymmetry": 0.24, "isotope": "17O", "quadrupole_coupling_size_MHz": 1.79, "highest_NQR_line_MHz": 0.531}, "O6": {"Vzz_1e21_V_per_m2": 13.5, "asymmetry": 0.09, "isotope": "17O", "quadrupole_coupling_size_MHz": 8.37, "highest_NQR_line_MHz": 2.51}}}, "structure": {"cell": {"a": 6.434, "b": 7.441, "c": 8.321, "alpha": 83.64, "beta": 85.1, "gamma": 68.18}, "sites": [["Ba", "2i", 0.2122, 0.223, 0.1212], ["Ba", "2i", 0.245, 0.2685, 0.6311], ["Hg", "2i", 0.2807, 0.7133, 0.1302], ["Cr", "2i", 0.2655, 0.7942, 0.6225], ["O", "2i", 0.0406, 0.6094, 0.1304], ["O", "2i", 0.1106, 0.6685, 0.589], ["O", "2i", 0.1515, 0.9245, 0.7756], ["O", "2i", 0.2881, 0.9409, 0.4652], ["O", "2i", 0.4773, 0.3503, 0.3372], ["O", "2i", 0.4908, 0.1693, 0.8731]], "relaxed_in": "r²SCAN", "starting_structure": "a calculated one from the Open Quantum Materials Database"}, "ground_state": {"method": "r²SCAN", "program": "dft", "energy_above_hull_meV_per_atom": 17, "magnetic_order": "none"}, "notes_on_the_results": {"notes": ["Where the asymmetry is near 1, Vzz's sign and axis say little."]}, "run_times": {"this_property": ["r²SCAN single point with electric field gradients (20 atoms, 120 k-points): 83 s on 4 vCPUs (Intel Xeon)."]}}